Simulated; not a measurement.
{"material": "amorphous SiO₂/largely crystalline HfO₂ with an oxide layer of 75% Ta and 25% Nb", "family": "dipole layers between amorphous silica and largely crystalline hafnia", "design": {"dopant": "Ta", "codopant": "Nb", "share": 25}, "added_cations_1e14_per_cm2": {"Nb": 1.81, "Ta": 5.44}, "method": "Learned potentials made this structure. NEP89 quenched the two films, and PET-MAD relaxed them, and then, with every mass set to 25 u, melted the middle of the stack at 5000 K, held it at 3200 K for 4.5 ps, cooled it to 1400 K in 9 ps and then to 100 K, and relaxed it. r²SCAN at 500 eV (PAW, Γ point, dipole correction) then relaxed it for up to 12 steps, towards 0.12 eV/Å. Atoms tagged 0 stayed where the potentials put them, and those tagged 2 moved as one body. The undoped stacks' and crystalline oxides' values were calculated beforehand in the DFT code, with the same PAW files. A threshold shift is the vacuum step of a blank, which is the same stack with a layer of HfO₂, less this stack's.", "check_against_measurements": "This method missed its check: for six elements, differences between mean shifts were 0.32 V off, where 0.25 was allowed and predicting no change gives 0.44. That supports a large change's direction, and not its size. The other quantities are unchecked. No measured shift was compared for Nb.", "limits": "There is no silicon channel, gate metal or fixed charge, and the layer was put at the interface by hand. The potentials have no explicit long-range electrostatics. PET-MAD's energies favour large dipoles more than r²SCAN's do, so it probably exaggerates differences between layers. The slab's free faces can set its gap. The melt's height is fixed by an assumed volume for each oxide, which the added thickness mostly repeats.", "note": "This is one small glass. Its step scatters from glass to glass by 0.6 to 1.2 V, depending on the layer, so only the mean of many is a prediction. A state's shares are as the DFT code divides it among the atoms, and another division would give other shares.", "zero_of_the_shifts": "The blank only adds HfO₂ to HfO₂, which should shift nothing, yet its vacuum step lies 0.26 ± 0.05 V from that of the stack with no layer, for an unknown cause. So the zero of these shifts is unsure by about that much, and those from the blank were mostly more negative than the measured ones. This layer's mean shift is negative from the blank and positive from the stack with no layer, so the calculation doesn't show which way it moves a threshold.", "threshold_shift_of_all_cells_V": {"mean": -0.196, "standard_error": 0.076, "cells": 127, "mean_from_the_stack_with_no_layer": 0.067}, "r2SCAN": {"vacuum_step_hafnia_less_silica_eV": -1.807, "slab_gap_eV": 3.624, "highest_filled_state_shares": {"Si": 0.0, "O": 0.96, "Hf": 0.03, "Ta": 0.01, "Nb": 0.0}, "lowest_empty_state_shares": {"Si": 0.0, "O": 0.35, "Hf": 0.03, "Ta": 0.18, "Nb": 0.44}, "threshold_shift_V": -0.11, "largest_force_left_eV_per_angstrom": 0.348, "dopants": {"Nb": {"effective_coordination_number": 4.55, "oxygen_bond_angstrom": 1.897, "share_of_its_oxygens_on_Si": 0.1, "share_of_its_oxygens_on_Hf": 0.3}, "Ta": {"effective_coordination_number": 4.91, "oxygen_bond_angstrom": 1.931, "share_of_its_oxygens_on_Si": 0.32, "share_of_its_oxygens_on_Hf": 0.39}}, "Si_O_Si_bridges": 43, "oxygens_on_one_Si": 10, "O_O_bonds": 0}, "structure_from_the_learned_potentials": {"cell_angstrom": [10.5, 10.5, 30.0], "elements": "Si Si O O Si O Si O O O O O Si O O O Si O O O O Si O O Si O O O O O Si O O O O O O Si O O Si O O O Si O O O O O O Si O Si O O O Si O Si Si O Si Si Si Si Si O Si O Si O O O O Hf O Hf O O Hf O O Hf Hf Hf O Hf Hf O Hf O O O O O O O O Hf Hf O O O Hf Hf O Hf O O O O O Hf O O Hf Hf O O O Hf O O O O O Hf O O O Hf Hf O O O O Hf Hf Hf O O O O O O Ta O O O O O Nb O O O Ta O O O Nb O Ta O O Ta O Ta O O Ta O", "tags": "1110110010101001010011110011100110001110111001110010000001111010000001102221222211111211211112222121222122122211211222111121112111222122112121211111111111111111111111111111", "positions_angstrom": [[9.113, 7.974, 11.336], [7.692, 5.032, 13.559], [9.893, 7.412, 10.054], [8.092, 8.083, 7.904], [0.074, 2.358, 9.095], [9.582, 7.185, 12.67], [3.524, 4.917, 7.93], [3.116, 3.634, 6.985], [1.564, 9.9, 10.276], [4.098, 6.416, 5.438], [4.082, 3.355, 11.416], [0.769, 2.7, 6.009], [0.213, 0.076, 10.797], [2.774, 8.664, 6.408], [2.64, 6.227, 7.571], [7.564, 1.426, 9.973], [5.498, 5.743, 6.07], [10.433, 3.309, 10.375], [1.29, 6.825, 5.482], [4.812, 10.078, 6.002], [1.676, 6.729, 12.213], [4.369, 4.8, 10.722], [7.119, 6.051, 14.761], [3.814, 0.579, 10.933], [6.309, 0.128, 6.196], [5.06, 5.32, 7.577], [6.297, 8.639, 14.101], [4.054, 6.007, 11.704], [3.344, 4.71, 9.487], [6.863, 2.955, 7.639], [2.055, 2.389, 6.965], [5.164, 2.112, 9.358], [0.97, 6.023, 14.918], [10.346, 6.828, 7.823], [1.585, 2.335, 8.523], [8.13, 5.674, 8.917], [0.514, 1.243, 11.922], [7.501, 1.421, 11.632], [5.977, 1.862, 11.905], [6.619, 6.899, 6.014], [10.305, 2.725, 11.879], [10.13, 0.851, 9.489], [7.571, 7.483, 10.851], [3.594, 10.123, 8.437], [2.75, 7.057, 6.177], [7.679, 5.231, 11.927], [5.872, 5.152, 10.174], [7.551, 0.028, 12.51], [6.418, 1.572, 5.437], [9.166, 7.465, 5.582], [8.71, 2.403, 12.166], [3.431, 10.082, 6.831], [10.021, 4.987, 6.072], [7.791, 7.989, 6.297], [2.642, 0.963, 6.467], [6.151, 4.342, 5.463], [6.517, 0.387, 7.781], [3.194, 7.35, 11.967], [9.617, 9.524, 11.371], [3.163, 9.86, 10.038], [4.706, 1.942, 10.913], [9.66, 3.036, 7.992], [7.298, 5.855, 10.45], [9.029, 7.041, 8.743], [10.364, 6.546, 6.212], [6.956, 3.012, 6.006], [6.589, 1.735, 8.667], [8.534, 3.008, 5.61], [9.867, 3.431, 6.417], [9.227, 4.919, 13.944], [7.109, 10.053, 14.006], [7.341, 9.453, 5.744], [5.966, 7.472, 24.557], [8.358, 9.221, 22.55], [3.158, 0.472, 24.504], [5.563, 4.097, 18.958], [5.637, 2.222, 22.746], [9.775, 0.468, 23.035], [5.965, 0.473, 24.557], [3.108, 9.223, 22.548], [0.254, 7.576, 19.291], [2.467, 1.464, 15.946], [1.721, 0.546, 20.678], [2.89, 2.241, 20.409], [10.47, 3.933, 19.003], [7.109, 9.221, 24.134], [1.723, 7.39, 20.643], [7.965, 2.238, 20.446], [4.524, 7.472, 23.03], [3.296, 4.401, 16.356], [2.882, 9.294, 20.382], [4.258, 9.192, 18.907], [5.687, 7.369, 16.706], [5.637, 5.721, 22.745], [3.108, 2.223, 22.548], [0.716, 0.469, 24.56], [3.108, 5.725, 22.548], [6.761, 8.995, 18.89], [8.406, 3.973, 24.509], [8.132, 5.758, 20.477], [1.861, 5.719, 24.135], [5.965, 3.973, 24.559], [0.386, 9.221, 22.747], [4.25, 0.646, 20.624], [7.11, 5.721, 24.136], [1.861, 2.22, 24.135], [9.661, 5.786, 19.117], [7.11, 2.221, 24.136], [0.716, 3.97, 24.563], [3.156, 3.972, 24.503], [6.902, 7.382, 20.717], [4.239, 7.487, 20.866], [8.358, 2.223, 22.551], [5.452, 7.484, 19.122], [9.385, 2.228, 18.994], [3.158, 7.472, 24.506], [9.773, 7.47, 23.035], [4.524, 3.973, 23.031], [1.646, 4.131, 20.181], [9.439, 3.947, 20.899], [6.936, 4.122, 20.515], [2.934, 5.722, 20.458], [0.386, 5.72, 22.748], [6.378, 2.255, 19.069], [4.355, 2.666, 14.702], [9.488, 7.53, 20.936], [0.385, 2.22, 22.75], [5.754, 0.273, 18.904], [4.213, 3.959, 20.884], [1.412, 9.253, 18.95], [0.717, 7.47, 24.56], [1.862, 9.219, 24.134], [9.773, 3.97, 23.036], [7.4, 0.334, 17.474], [8.407, 7.472, 24.51], [8.407, 0.47, 24.508], [6.984, 0.394, 20.604], [8.04, 9.149, 20.498], [4.525, 0.473, 23.032], [0.18, 0.418, 19.203], [5.636, 9.223, 22.744], [9.486, 0.413, 20.883], [8.358, 5.724, 22.55], [4.231, 5.755, 18.92], [8.624, 7.727, 16.843], [8.413, 9.92, 14.972], [2.442, 2.791, 17.189], [0.598, 3.919, 12.669], [9.376, 9.158, 18.932], [0.952, 3.976, 17.14], [3.793, 2.926, 18.594], [3.497, 8.392, 10.704], [2.08, 5.894, 16.468], [6.102, 0.66, 14.642], [1.479, 2.013, 18.704], [4.53, 5.828, 14.481], [7.569, 6.141, 16.703], [3.71, 8.001, 13.332], [8.729, 4.832, 16.913], [4.807, 1.007, 17.22], [4.404, 0.822, 15.49], [6.675, 3.8, 13.884], [4.802, 7.762, 14.967], [5.954, 4.343, 16.833], [4.042, 9.526, 15.36], [5.257, 4.233, 15.081], [3.116, 7.289, 16.125], [8.696, 9.737, 16.852], [6.883, 5.906, 18.648], [10.248, 0.179, 17.142], [0.303, 5.764, 13.203], [1.507, 6.365, 18.181]]}, "structure_after_r2SCAN": {"cell_angstrom": [10.5, 10.5, 30.0], "elements": "Si Si O O Si O Si O O O O O Si O O O Si O O O O Si O O Si O O O O O Si O O O O O O Si O O Si O O O Si O O O O O O Si O Si O O O Si O Si Si O Si Si Si Si Si O Si O Si O O O O Hf O Hf O O Hf O O Hf Hf Hf O Hf Hf O Hf O O O O O O O O Hf Hf O O O Hf Hf O Hf O O O O O Hf O O Hf Hf O O O Hf O O O O O Hf O O O Hf Hf O O O O Hf Hf Hf O O O O O O Ta O O O O O Nb O O O Ta O O O Nb O Ta O O Ta O Ta O O Ta O", "tags": "1110110010101001010011110011100110001110111001110010000001111010000001102221222211111211211112222121222122122211211222111121112111222122112121211111111111111111111111111111", "positions_angstrom": [[9.09, 7.99, 11.332], [7.769, 5.169, 13.498], [9.877, 7.428, 10.054], [8.092, 8.083, 7.904], [0.076, 2.364, 9.098], [9.552, 7.195, 12.664], [3.524, 4.917, 7.93], [3.116, 3.634, 6.985], [1.587, 9.941, 10.319], [4.098, 6.416, 5.438], [4.009, 3.364, 11.377], [0.769, 2.7, 6.009], [0.213, 0.088, 10.818], [2.774, 8.664, 6.408], [2.64, 6.227, 7.571], [7.603, 1.494, 9.927], [5.498, 5.743, 6.07], [10.457, 3.309, 10.384], [1.29, 6.825, 5.482], [4.812, 10.078, 6.002], [1.561, 6.684, 11.932], [4.343, 4.821, 10.726], [7.32, 6.354, 14.573], [3.876, 0.571, 10.942], [6.309, 0.128, 6.196], [5.06, 5.32, 7.577], [5.972, 8.818, 13.744], [4.006, 6.041, 11.693], [3.332, 4.746, 9.485], [6.863, 2.955, 7.639], [2.055, 2.389, 6.965], [5.149, 2.113, 9.325], [1.034, 6.215, 14.768], [10.346, 6.828, 7.823], [1.585, 2.335, 8.523], [8.13, 5.674, 8.917], [0.518, 1.246, 11.946], [7.509, 1.531, 11.567], [6.014, 2.06, 11.822], [6.619, 6.899, 6.014], [10.334, 2.734, 11.892], [10.135, 0.857, 9.507], [7.548, 7.492, 10.848], [3.594, 10.123, 8.437], [2.75, 7.057, 6.177], [7.818, 5.219, 11.85], [5.866, 5.159, 10.232], [7.456, 0.104, 12.362], [6.418, 1.572, 5.437], [9.166, 7.465, 5.582], [8.731, 2.439, 12.16], [3.431, 10.082, 6.831], [10.021, 4.987, 6.072], [7.791, 7.989, 6.297], [2.642, 0.963, 6.467], [6.151, 4.342, 5.463], [6.517, 0.387, 7.781], [3.059, 7.348, 11.809], [9.618, 9.531, 11.389], [3.174, 9.881, 10.022], [4.703, 1.983, 10.879], [9.66, 3.036, 7.992], [7.307, 5.861, 10.429], [9.029, 7.041, 8.743], [10.364, 6.546, 6.212], [6.956, 3.012, 6.006], [6.589, 1.735, 8.667], [8.534, 3.008, 5.61], [9.867, 3.431, 6.417], [9.277, 4.914, 13.922], [6.816, 10.209, 13.798], [7.341, 9.453, 5.744], [5.557, 8.04, 24.217], [7.949, 9.789, 22.209], [2.749, 1.039, 24.164], [5.217, 4.588, 18.73], [5.228, 2.79, 22.406], [9.366, 1.036, 22.695], [5.556, 1.04, 24.217], [2.7, 9.79, 22.207], [-0.075, 8.107, 19.01], [2.151, 1.819, 15.368], [1.298, 1.063, 20.41], [2.477, 2.757, 20.084], [10.05, 4.556, 18.469], [6.701, 9.789, 23.794], [1.345, 7.916, 20.359], [7.675, 2.775, 20.099], [4.115, 8.04, 22.69], [3.212, 4.628, 16.045], [2.57, 9.858, 20.038], [4.023, 9.749, 18.563], [5.611, 7.713, 16.41], [5.228, 6.289, 22.405], [2.699, 2.791, 22.208], [0.307, 1.036, 24.22], [2.699, 6.293, 22.208], [6.561, 9.504, 18.349], [7.997, 4.54, 24.169], [7.753, 6.272, 20.177], [1.452, 6.287, 23.795], [5.556, 4.541, 24.218], [-0.023, 9.788, 22.407], [3.843, 1.158, 20.328], [6.702, 6.289, 23.795], [1.452, 2.787, 23.795], [9.336, 6.383, 18.941], [6.701, 2.788, 23.795], [0.307, 4.538, 24.223], [2.748, 4.539, 24.163], [6.499, 7.97, 20.343], [3.858, 8.02, 20.469], [7.949, 2.79, 22.21], [5.138, 8.003, 18.733], [9.162, 2.757, 18.657], [2.749, 8.04, 24.166], [9.365, 8.037, 22.695], [4.116, 4.54, 22.691], [1.278, 4.568, 19.768], [9.039, 4.483, 20.521], [6.55, 4.622, 20.286], [2.522, 6.224, 20.067], [-0.023, 6.287, 22.408], [6.114, 2.8, 18.707], [4.222, 2.942, 14.298], [9.098, 8.111, 20.633], [-0.024, 2.788, 22.41], [5.455, 0.842, 18.459], [3.828, 4.558, 20.56], [1.109, 9.765, 18.613], [0.309, 8.037, 24.22], [1.454, 9.786, 23.794], [9.365, 4.537, 22.696], [6.886, 0.963, 16.99], [7.998, 8.04, 24.17], [7.998, 1.038, 24.168], [6.589, 0.898, 20.178], [7.654, 9.678, 20.182], [4.116, 1.041, 22.692], [-0.175, 0.933, 18.882], [5.227, 9.79, 22.404], [9.071, 1.009, 20.554], [7.949, 6.291, 22.21], [3.855, 6.283, 18.508], [8.406, 8.049, 16.78], [7.996, 9.998, 14.881], [2.336, 2.967, 16.831], [0.643, 3.909, 12.681], [9.056, 9.697, 18.705], [0.91, 4.29, 16.901], [3.508, 3.411, 18.377], [3.486, 8.373, 10.586], [2.011, 6.116, 16.395], [5.768, 0.835, 14.322], [1.373, 2.166, 18.241], [4.621, 6.114, 14.282], [7.402, 6.49, 16.502], [3.342, 8.104, 13.203], [8.626, 5.176, 16.948], [4.224, 1.615, 16.844], [4.023, 1.136, 15.077], [6.666, 4.039, 13.865], [4.539, 8.038, 14.734], [5.819, 4.734, 16.61], [3.807, 9.802, 15.178], [5.119, 4.456, 14.885], [3.029, 7.532, 16.029], [8.158, 10.128, 16.775], [6.551, 6.355, 18.41], [9.687, 0.634, 16.868], [0.31, 5.775, 13.115], [1.17, 6.713, 17.989]]}, "run_times": ["melt and quench of 2 cells with the learned potential PET-MAD, 64 runs (172 atoms): 3,466 to 6,627 s each on 4 vCPUs (AMD EPYC, Intel Xeon).", "r²SCAN relaxation, 128 runs (172 atoms): 137 to 808 s each on 16 vCPUs (AMD EPYC, Intel Xeon).", "HSE06 single point, 4 runs (172 atoms): 474 to 618 s each on 16 vCPUs (AMD EPYC)."]}